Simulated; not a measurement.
{"series": "Ions by the loss of thf from M(CO)4(thf), in the gas", "what_changes": "the central atom, M", "about": "These values are gathered from the members' own records, and the series may have further members that aren't given here. A pair of members is compared in the methods that have both. The methods disagree on it if two put it in opposite orders, each by more than any stated margin, and it's otherwise too close to tell if one is within that margin. Signs are counted likewise. A percentage is null where the mean size is within the margin. Agreement between methods doesn't show that they're right.", "quantities": [{"quantity": "the threshold at 0 K of dissociative ionisation, in eV", "methods_and_checks": ["A threshold is the least energy that an electron has to bring for the parts at rest, with no barrier or resonance calculated, and a negative one means that the step gives out energy. Single points in PySCF, in a triple-zeta basis with diffuse functions (quadruple zeta for CCSD(T)), on ωB97X-D3(BJ) structures, with a shared spin–orbit shift and, unless the value is vertical, zero-point energy. A member may never have been made. Each ion has the lowest form that any start reached. Other isomers weren't searched for, and may lie lower. The check that follows covers only the members that are marked as within it. On 16 measured thresholds of dissociative ionisation (of halomethanes, three hydrides and three carbonyls), ωB97M-V is off by a mean of 0.25 eV (2.1%), which passes the limit of 3% that was set beforehand, as do its trends."], "members": [{"member": "e⁻ + W(CO)4(thf) → W(CO)4⁺ + THF + 2 e⁻", "note": "ωB97M-V lies 0.37 eV outside the other functionals' range for this value, so the main value is unsure. In smaller compounds of transition metals where it did so, CCSD(T) usually lay towards the others.", "ωB97M-V": 9.39, "PBE0-D3(BJ)": 9.76, "r²SCAN-D4": 9.95, "B2GP-PLYP-D3(BJ)": 10.04}, {"member": "e⁻ + Ru(CO)4(thf) → Ru(CO)4⁺ + THF + 2 e⁻", "ωB97M-V": 7.8, "PBE0-D3(BJ)": 8.07, "r²SCAN-D4": 8.42, "B2GP-PLYP-D3(BJ)": 8.5}], "agreement": {"margin": 0.05, "all methods": {"on_each_member's_sign": {"agree": 2, "disagree": 0}, "on_each_pair's_order": {"agree": 1, "disagree": 0}}, "PBE0-D3(BJ) against ωB97M-V": {"on_each_member's_sign": {"agree": 2, "disagree": 0}, "on_each_pair's_order": {"agree": 1, "disagree": 0}, "mean_difference": 0.32, "mean_absolute_difference_as_percent_of_the_mean_size": 3.7, "mean_absolute_difference_in_changes_between_members_as_percent_of_their_mean_size": 6.3}, "r²SCAN-D4 against ωB97M-V": {"on_each_member's_sign": {"agree": 2, "disagree": 0}, "on_each_pair's_order": {"agree": 1, "disagree": 0}, "mean_difference": 0.59, "mean_absolute_difference_as_percent_of_the_mean_size": 6.9, "mean_absolute_difference_in_changes_between_members_as_percent_of_their_mean_size": 3.8}, "B2GP-PLYP-D3(BJ) against ωB97M-V": {"on_each_member's_sign": {"agree": 2, "disagree": 0}, "on_each_pair's_order": {"agree": 1, "disagree": 0}, "mean_difference": 0.675, "mean_absolute_difference_as_percent_of_the_mean_size": 7.9, "mean_absolute_difference_in_changes_between_members_as_percent_of_their_mean_size": 3.1}}}, {"quantity": "the threshold at 0 K of dissociative attachment, with the electron on what remains, in eV", "methods_and_checks": ["A threshold is the least energy that an electron has to bring for the parts at rest, with no barrier or resonance calculated, and a negative one means that the step gives out energy. Single points in PySCF, in a triple-zeta basis with diffuse functions (quadruple zeta for CCSD(T)), on ωB97X-D3(BJ) structures, with a shared spin–orbit shift and, unless the value is vertical, zero-point energy. A member may never have been made. Each ion has the lowest form that any start reached. Other isomers weren't searched for, and may lie lower. Thresholds of attachment aren't checked against measurements."], "members": [{"member": "e⁻ + W(CO)4(thf) → W(CO)4⁻ + THF", "ωB97M-V": -0.3, "PBE0-D3(BJ)": -0.5, "r²SCAN-D4": -0.57, "B2GP-PLYP-D3(BJ)": -0.25}, {"member": "e⁻ + Ru(CO)4(thf) → Ru(CO)4⁻ + THF", "ωB97M-V": -1.04, "PBE0-D3(BJ)": -1.33, "r²SCAN-D4": -1.42, "B2GP-PLYP-D3(BJ)": -1.26}], "agreement": {"margin": 0.05, "all methods": {"on_each_member's_sign": {"agree": 2, "disagree": 0}, "on_each_pair's_order": {"agree": 1, "disagree": 0}}, "PBE0-D3(BJ) against ωB97M-V": {"on_each_member's_sign": {"agree": 2, "disagree": 0}, "on_each_pair's_order": {"agree": 1, "disagree": 0}, "mean_difference": -0.245, "mean_absolute_difference_as_percent_of_the_mean_size": 36.6, "mean_absolute_difference_in_changes_between_members_as_percent_of_their_mean_size": 12.2}, "r²SCAN-D4 against ωB97M-V": {"on_each_member's_sign": {"agree": 2, "disagree": 0}, "on_each_pair's_order": {"agree": 1, "disagree": 0}, "mean_difference": -0.325, "mean_absolute_difference_as_percent_of_the_mean_size": 48.5, "mean_absolute_difference_in_changes_between_members_as_percent_of_their_mean_size": 14.9}, "B2GP-PLYP-D3(BJ) against ωB97M-V": {"on_each_member's_sign": {"agree": 2, "disagree": 0}, "on_each_pair's_order": {"agree": 1, "disagree": 0}, "mean_difference": -0.085, "mean_absolute_difference_as_percent_of_the_mean_size": 20.1, "mean_absolute_difference_in_changes_between_members_as_percent_of_their_mean_size": 36.5}}}]}